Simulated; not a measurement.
{"formula": "Y5Al3C4", "space_group": "P4/mbm", "property": "surface energy and work function", "of": {"face": "(2 1 0)", "terminations": ["Al (out of AlC), with Y (out of Y3Al) at 0.59 Å, C (out of AlC) at 1.04 Å and C at 1.20 Å beneath it as cut", "Al (out of AlC), with Y2Al (out of Y3Al) at 0.57 Å, C (out of AlC) at 1.04 Å and C at 1.20 Å beneath it as cut"]}, "method": {"name": "r²SCAN on a slab", "program": "dft", "known_error": "In our r²SCAN tests, work functions were 0.2 eV too low on average and up to 0.7 (37 faces of 16 crystals), and five elements' mean surface energies within 21% of measurement; compounds' are untested."}, "notes": ["The surface stress is rough: in our test on one face of a metal, it went from 0.8 to 1.9 N/m with the mesh and the thickness.", "The cut isn't flat, but goes round some atoms.", "The cut breaks 11.7 Y–Y (3.48 to 3.62 Å), 10.5 Y–Al (3.10 to 3.15 Å), 5.8 Y–C (2.50 to 2.70 Å) and 2.3 Al–C (2.06 Å) bonds per nm², for the two new faces together.", "The slab's two sides differ, so its energy and stress are their means, and any pair of numbers is in the order of the terminations.", "The slab is bare and stoichiometric. A learned potential (PET-OMat) chose its cut and starting positions, from which r²SCAN relaxed it, with its middle held. A reconstruction may have been missed, and no other thickness was tried."], "values": {"mean_surface_energy_J_per_m2": 1.51, "work_function_eV": [3.58, 3.57], "mean_tensile_surface_stress_averaged_over_directions_N_per_m": 0.5, "outer_atoms_move_out_from_slab_middle_A": [{"Al": -0.14}, {"Al": -0.37}]}, "structure": {"cell": {"a": 10.904, "c": 3.514}, "sites": [["Y", "2c", 0, 0.5, 0.5], ["Y", "8i", 0.0504, 0.2293, 0], ["Al", "2b", 0, 0, 0.5], ["Al", "4h", 0.2043, 0.7043, 0.5], ["C", "4g", 0.1329, 0.6329, 0], ["C", "4h", 0.3378, 0.8378, 0.5]], "relaxed_in": "r²SCAN", "starting_structure": "a calculated one from the Materials Project", "slab": {"atoms": 72, "thickness_A": 14.6, "surface_cell": {"a": 3.51, "b": 24.38, "gamma": 90.0}}}, "ground_state": {"method": "r²SCAN", "program": "dft", "energy_above_hull_meV_per_atom": 10, "magnetic_order": "none"}, "notes_on_the_results": {"notes": ["Another cut of this face gives 1.57 J/m², as the mean of its two sides."]}, "run_times": {"this_property": ["The learned potential PET-OMat, first guess at the structure, which DFT may not use (24 atoms): 11 s on 4 vCPUs (AMD EPYC).", "The learned potential PET-OMat, screening and relaxations of candidate slabs, 4 runs: from 42 s (at most 112 atoms, 1 face) to 3.6 min (at most 112 atoms, 7 faces) on 16 vCPUs, summing to 7.0 min.", "r²SCAN relaxation in a fixed cell, 6 runs (cell with vacuum): from 45 s (24 atoms, 44 k-points, 6 steps) to 5.5 min (72 atoms, 22 k-points, 8 steps) on 16 vCPUs (AMD EPYC), summing to 13 min.", "r²SCAN single point, 9 runs: from 17 s (24 atoms, 480 k-points) to 3.6 min (72 atoms, 48 k-points, cell with vacuum) on 16 vCPUs (AMD EPYC), summing to 11 min.", "Together these used 8.5 vCPU-hours.", "These runs were for 6 cuts of its faces together."]}}